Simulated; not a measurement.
{"formula": "Li6NBr3", "space_group": "P2_1/c", "property": "band gap", "method": {"name": "HSE06, without phonons or spin–orbit coupling, but for the values that name the coupling", "program": "dft", "known_error": "In our tests on 150 semiconductors to which it gave 1 to 4 eV, HSE06 missed the measured gap by 0.3 eV on average, and was up to about 1 eV too narrow in ionic ones."}, "notes": ["The remaining notes are on the crystal's structure and ground state.", "A real form can lie above another if it is made at high pressure or temperature. DFT can also misrank two forms, as r²SCAN puts rutile above anatase, and hcp Co above bcc."], "values": {"band_gap_eV": 3.48, "gap_type": "direct", "valence_top_at": "Γ", "conduction_bottom_at": "Γ", "least_direct_gap_eV": 3.48, "band_gap_with_spin_orbit_eV": 3.48}, "structure": {"cell": {"a": 6.197, "b": 6.34, "c": 10.933, "beta": 124.35}, "sites": [["Li", "4e", 0.0793, 0.2359, 0.9207], ["Li", "4e", 0.2308, 0.6611, 0.4727], ["Li", "4e", 0.2909, 0.0768, 0.1953], ["N", "2a", 0, 0, 0], ["Br", "2d", 0.5, 0, 0.5], ["Br", "4e", 0.256, 0.0192, 0.7607]], "relaxed_in": "r²SCAN", "starting_structure": "a calculated one from the Materials Project"}, "ground_state": {"method": "r²SCAN", "program": "dft", "energy_above_hull_meV_per_atom": 17, "band_gap_eV": 2.89, "magnetic_order": "none"}, "notes_on_the_results": {"notes": ["Spin–orbit coupling doesn't change the gap in r²SCAN on this structure, and so is taken not to change HSE06's.", "The remaining notes are on the crystal's structure and ground state.", "Another structure of this formula, one from the Materials Project in space group Ibca, lies 9 meV per atom below the crystal."]}, "run_times": {"this_property": ["HSE06 single point with band energies (20 atoms, 36 k-points, bands at 7 k-points): 30 s on 16 vCPUs (AMD EPYC).", "r²SCAN+SOC single point with band energies (20 atoms, 24 k-points, with a search for the band edges over many further k-points): 13 s on 16 vCPUs (AMD EPYC).", "Together these used 11 vCPU-minutes.", "Of these, the runs added for a study of the band edges with spin–orbit coupling (methods run: r²SCAN+SOC) used 3.5 vCPU-minutes.", "A calculation may also rest on runs that weren't added for it."]}}